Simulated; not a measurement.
{"formula": "CaIn2I8", "space_group": "C2/m", "property": "orbital make-up of the electronic states", "method": {"name": "r²SCAN+rVV10, with Löwdin's projections of the states", "program": "our DFT code", "known_error": "In our tests on 61 crystals, our DFT code and VASP agreed within 0.05 eV on a centre and 1 point on a share nine times in ten, but another choice of orbitals often changes a share by 10 to 60% of itself, and typically moves a centre by 0.1 eV, or by 0.3 for an early metal's d and 0.7 for a metal's p."}, "notes": ["Our DFT code projects the states on free atoms' orbitals, made orthogonal by Löwdin's method, and our own script averages over energy, so counts and shares are approximate.", "A shell's centre is the mean energy of the middle 80% of its filled states, over all its element's atoms, and its marks are the means around their 10% and 90% points. Its count includes its share of the bonds, so a formally empty shell has one too.", "Energies are from the valence-band top, and states are counted down to −17 eV. A shell may have gaps between its marks, so its centre is a mean and needn't be a level. Weight in a distant band can pull a mark far out, and the centre too.", "The shares of the highest filled and the lowest empty state are means over any states that are degenerate with them. Those within 0.3 eV can differ, since a flatter band nearby can outweigh that state.", "The rest of the states lies in shells that aren't named, such as most elements' outer s, or in no orbital, as between the atoms. Most metals' empty p shells aren't projected on, so their neighbours' counts and shares take in part of that weight.", "The empty d shell of Ca is projected on for the shares, and not for the counts.", "The d shell of Ca is wide enough to take in part of the neighbours' states, so its weight in the filled states can be too high.", "These states are calculated without spin–orbit coupling, which would split I 5p and In 5p.", "The remaining notes are on the crystal's structure and ground state.", "The gap of a halide in r²SCAN+rVV10 is typically 25 to 35% too narrow, by our tests.", "With spin–orbit coupling a gap in r²SCAN+rVV10 is usually too narrow, so it needn't be nearer the real one than the gap without."], "caution": "The crystal's structure or ground state is in some doubt; see the notes after the results.", "values": {"filled_shells": {"In 5s": {"electrons_per_atom": 1.0, "centre_eV": -5.8, "lower_mark_eV": -12.1, "upper_mark_eV": -4.7}, "In 5p": {"electrons_per_atom": 1.6, "centre_eV": null, "lower_mark_eV": null, "upper_mark_eV": -1.7}, "I 5p": {"electrons_per_atom": 5.3, "centre_eV": -1.4, "lower_mark_eV": -3.1, "upper_mark_eV": -0.3}}, "shares_within_0.3_eV_of_the_valence_band_top_percent": {"I 5p": 98, "In 5p": 1, "the rest": 1}, "shares_within_0.3_eV_of_the_conduction_band_bottom_percent": {"In 5s": 44, "I 5p": 43, "Ca 3d": 4, "In 5p": 1, "the rest": 9}, "shares_of_the_highest_filled_state_percent": {"I 5p": 99, "the rest": 1}, "shares_of_the_lowest_empty_state_percent": {"In 5s": 43, "I 5p": 42, "Ca 3d": 3, "In 5p": 1, "the rest": 11}}, "structure": {"cell": {"a": 15.265, "b": 8.698, "c": 7.171, "beta": 92.75}, "sites": [["Ca", "2a", 0, 0, 0], ["In", "4i", 0.1771, 0, 0.6141], ["I", "4i", 0.1811, 0, 0.2316], ["I", "4i", 0.344, 0, 0.7512], ["I", "8j", 0.082, 0.2461, 0.7439]], "relaxed_in": "r²SCAN+rVV10", "starting_structure": "a calculated one from the Open Quantum Materials Database"}, "ground_state": {"method": "r²SCAN+rVV10", "program": "our DFT code", "energy_above_hull_meV_per_atom": 29, "magnetic_order": "none"}, "notes_on_the_results": {"notes": ["Part of In 5p lies far down, among the s bands, which pull its lower mark down to −11.7 eV, and can pull its centre too, which comes out at −4.79 eV, so neither is given as a value.", "The remaining notes are on the crystal's structure and ground state.", "The crystal's relaxation moved far from the starting structure."]}, "run_times": {"this_property": ["Our DFT code, r²SCAN+rVV10 single point with density of states, 2 runs (11 atoms, 4×4×4 k-mesh, 8×8×8 k-mesh for the density of states): 35 to 93 s each on 16 vCPUs.", "Of these, the runs added for the analysis of the shells (methods run: r²SCAN+rVV10) used 9.3 vCPU-minutes.", "Of these, the runs added for the analysis of the band edges (methods run: r²SCAN+rVV10) used 25 vCPU-minutes.", "A calculation may also rest on runs that weren't added for it."]}}